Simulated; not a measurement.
{"formula": "K2PbPaS4", "space_group": "P2/m", "property": "electric field gradients and quadrupole couplings", "method": {"name": "r²SCAN+rVV10", "program": "dft", "known_error": "In our tests on 74 crystals, none a known magnet or with a U, 83 quadrupole couplings lay typically 10% from the measured ones, but small ones can be far off, and in four salts with nearly degenerate d orbitals Fe's Mössbauer splittings were mostly 1.6 to 3 times too large."}, "notes": ["The gradients are for atoms at rest. Vzz is the tensor's principal value of largest size. A coupling is the size of eQVzz/h, for the isotope's tabulated quadrupole moment Q (Stone, IAEA, INDC(NDS)-0833, 2021). A site's number counts its element's sites in the structure's order.", "Spin–orbit coupling is left out, which can move the gradients at and beside Pb and Pa. In our tests it moved some heavy elements' by next to nothing, and Bi's in Bi₂Se₃ by over half.", "We haven't compared a gradient at Pb with measurement, so the known error doesn't cover it.", "The gradients are those of the magnetic state, whose order, uneven filling of the orbitals or slight distortion can give a site a gradient or an asymmetry that the structure's symmetry forbids. Where it makes a site's atoms differ, the largest is given. An NQR line leaves out the hyperfine field of that order, which would split it.", "The remaining notes are on the crystal's structure and ground state.", "Few compounds of Pa have been made, so a missing competing phase is likelier than usual.", "A partly filled 5f shell has several states in r²SCAN, and a calculation can end in one that is up to 0.1 eV per atom above the lowest, with another gap and another ranking of the magnetic orders.", "r²SCAN puts the filled 5f levels of protactinium too high and the empty ones too low, so the real gap may be much wider than r²SCAN's.", "With spin–orbit coupling a gap in r²SCAN+rVV10 is usually too narrow, so it needn't be nearer the real one than the gap without.", "r²SCAN+rVV10 can choose the wrong magnetic order, or give one to a crystal that really has none."], "caution": "Some of these results are doubtful; see the notes after them.", "structure": {"cell": {"a": 7.324, "b": 4.182, "c": 7.59, "beta": 108.15}, "sites": [["K", "1a", 0, 0, 0], ["K", "1e", 0.5, 0.5, 0], ["Pb", "1f", 0, 0.5, 0.5], ["Pa", "1g", 0.5, 0, 0.5], ["S", "2m", 0.2629, 0, 0.712], ["S", "2n", 0.2816, 0.5, 0.2923]], "relaxed_in": "r²SCAN+rVV10", "starting_structure": "a calculated one from the Alexandria database"}, "values": {"sites": {"K1": {"Vzz_1e21_V_per_m2": -0.95, "asymmetry": 0.8, "Vzz_axis": "at 44° to its shortest bond (to S)", "isotope": "39K", "quadrupole_coupling_size_MHz": 1.39, "highest_NQR_line_MHz": 0.767}, "K2": {"Vzz_1e21_V_per_m2": -1.63, "asymmetry": 0.55, "Vzz_axis": "at 46° to its shortest bond (to S)", "isotope": "39K", "quadrupole_coupling_size_MHz": 2.37, "highest_NQR_line_MHz": 1.25}, "Pb": {"Vzz_1e21_V_per_m2": 5.89, "asymmetry": 0.08}, "Pa": {"Vzz_1e21_V_per_m2": null}, "S1": {"Vzz_1e21_V_per_m2": -2.89, "asymmetry": 0.32, "isotope": "33S", "quadrupole_coupling_size_MHz": 4.86, "highest_NQR_line_MHz": 2.47}, "S2": {"Vzz_1e21_V_per_m2": 1.66, "asymmetry": 0.2, "isotope": "33S", "quadrupole_coupling_size_MHz": 2.79, "highest_NQR_line_MHz": 1.41}}}, "ground_state": {"method": "r²SCAN+rVV10", "program": "dft", "energy_above_hull_meV_per_atom": 9, "magnetic_order": "antiferromagnetic"}, "notes_on_the_results": {"notes": ["In 10²¹ V/m², Vzz comes out as +18.7 (asymmetry 0.92) at Pa. That isn't given as a value, since the f shell may be partly filled, and this calculation can't be relied on for which of its orbitals are filled.", "Where the asymmetry is near 1, Vzz's sign and axis say little.", "The remaining notes are on the crystal's structure and ground state.", "The ground state's moments on protactinium are the spins alone, without the orbital moments that spin–orbit coupling brings. The real moments on protactinium, and their order, may be quite different, or they may vanish.", "Against the structure on which the magnetic orders were first compared, the lowest one's relaxation strains the crystal by up to 1.4%.", "The ground state's band edges weren't searched for again with spin–orbit coupling, so its gap with that may be too wide."]}, "run_times": {"this_property": ["r²SCAN+rVV10 single point with electric field gradients (32 atoms, 48 k-points, spin-polarised): 3.1 min on 16 vCPUs (Intel Xeon)."]}}